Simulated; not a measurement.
{"formula": "Mn3Sb4(N2H4)2(OH)2S8", "space_group": "P-1", "property": "phonon spectrum", "method": {"name": "harmonic phonons by finite displacements in r²SCAN+rVV10", "program": "The DFT code for the forces and phonopy 4.13 for the interpolation, with our own scripts for the force constants and sums", "known_error": "In our tests of r²SCAN on magnetic insulators, mostly with a U, the highest optical frequency at Γ, without any longitudinal shift, was typically 1% from the measured one and at worst 35% (17 crystals), and the entropy, which lacks the spins' part, up to 22% too low (4)."}, "notes": ["The force constants are from frozen waves at 8 distinct wavevectors, on a superlattice that is at least 12 Å across.", "The LO–TO splitting is from Born charges and ε∞ found by perturbation theory with PBEsol+U, on the crystal as relaxed in PBEsol+U, with a U of 3.9 eV on Mn, so the longitudinal modes and the highest frequency are less sure than the rest.", "The optical frequencies at Γ are without the shift of the longitudinal modes.", "The sums over the modes are given whether or not the crystal survives to each temperature, and leave out anharmonicity, thermal expansion and the spins' part.", "An instability between the calculated wavevectors could be missed, as could a weak one to a uniform strain.", "The Debye temperature is that of a Debye spectrum with the same mean frequency, and can lie far from the usual one, which rests on the sound waves.", "The dispersion's lines are in the reciprocal axes of the conventional cell, and run from Γ up to the wave that doubles the primitive cell. A point with * is interpolated, which is least sure for the lowest branches, and can make a real mode imaginary. At ζ = 0 the longitudinal modes have their shift for that direction. Only the lowest and the highest modes are listed, and … stands for the rest.", "Wavevectors q are in the reciprocal axes of the conventional cell.", "The values leave out spin–orbit coupling.", "The remaining notes are on the crystal's structure and ground state.", "Without a U, the gap in r²SCAN+rVV10 of a compound with moments on an open d shell can be several times too narrow.", "r²SCAN+rVV10 can choose the wrong magnetic order, or give one to a crystal that really has none."], "caution": "Some of these results are doubtful; see the notes after them.", "values": {"has_imaginary_modes": false, "highest_frequency_cm-1": 3519, "optical_frequencies_at_gamma_cm-1": [48, 54, 60, 62, 69, 73, 76, 77, 90, 93, 97, 98, 106, 113, 113, 116, 129, 131, 136, 139, 156, 157, 158, 163, 165, 175, 175, 176, 185, 190, 205, 205, 205, 218, 228, 230, 248, 254, 271, 274, 290, 293, 300, 302, 305, 318, 319, 322, 324, 335, 340, 342, 344, 352, 356, 366, 382, 408, 490, 494, 569, 570, 764, 765, 843, 848, 984, 984, 1152, 1153, 1163, 1164, 1283, 1284, 1412, 1413, 1593, 1598, 1608, 1608, 3334, 3334, 3345, 3346, 3412, 3413, 3441, 3443, 3505, 3506], "highest_longitudinal_frequency_at_gamma_cm-1": 3519, "frequencies_at_zone_boundary_cm-1": {"q = (0, 0, 1/2)": [23, 26, 33, 38, 50, 56, 61, 75, 77, 77, 80, 82, 84, 98, 101, 108, 111, 117, 118, 126, 134, 135, 143, 153, 156, 159, 162, 167, 172, 173, 184, 187, 189, 205, 207, 208, 222, 228, 236, 252, 255, 280, 280, 293, 296, 301, 303, 309, 316, 322, 324, 325, 336, 340, 344, 348, 356, 358, 372, 388, 408, 490, 509, 569, 570, 764, 772, 844, 848, 984, 984, 1152, 1153, 1163, 1164, 1283, 1283, 1412, 1413, 1593, 1599, 1607, 1608, 3334, 3334, 3345, 3346, 3413, 3413, 3442, 3443, 3506, 3509], "q = (1/2, 0, 0)": [26, 30, 50, 60, 62, 64, 66, 72, 75, 81, 86, 90, 94, 96, 103, 109, 114, 114, 116, 131, 133, 142, 144, 147, 150, 157, 170, 172, 175, 176, 180, 185, 195, 202, 203, 205, 221, 225, 234, 246, 256, 270, 274, 288, 293, 300, 302, 308, 312, 317, 331, 333, 339, 339, 346, 350, 356, 357, 367, 384, 407, 491, 496, 571, 575, 761, 773, 846, 847, 984, 985, 1153, 1154, 1164, 1164, 1282, 1284, 1412, 1412, 1593, 1600, 1607, 1608, 3334, 3334, 3346, 3346, 3413, 3414, 3441, 3443, 3506, 3518], "q = (0, 1/2, 0)": [31, 45, 48, 56, 58, 63, 65, 69, 73, 80, 81, 84, 90, 90, 99, 112, 119, 121, 123, 127, 133, 137, 145, 145, 145, 153, 158, 161, 167, 170, 182, 186, 188, 204, 205, 209, 222, 224, 234, 246, 256, 271, 273, 287, 299, 301, 306, 307, 312, 321, 324, 330, 330, 343, 343, 344, 359, 365, 375, 384, 403, 481, 485, 576, 578, 762, 763, 846, 850, 984, 984, 1154, 1156, 1163, 1165, 1282, 1283, 1412, 1414, 1592, 1599, 1607, 1607, 3334, 3334, 3345, 3345, 3413, 3413, 3441, 3443, 3505, 3506], "q = (1/2, 0, 1/2)": [35, 41, 46, 52, 62, 65, 75, 75, 77, 78, 84, 86, 87, 99, 103, 112, 113, 118, 119, 124, 135, 136, 147, 148, 154, 161, 163, 169, 176, 178, 182, 183, 195, 201, 202, 205, 222, 228, 236, 246, 257, 270, 276, 288, 295, 296, 305, 308, 312, 317, 331, 333, 338, 340, 346, 347, 357, 358, 369, 384, 407, 491, 500, 571, 574, 761, 773, 846, 847, 984, 985, 1153, 1155, 1163, 1164, 1283, 1283, 1412, 1412, 1594, 1598, 1606, 1608, 3334, 3334, 3346, 3346, 3413, 3414, 3441, 3444, 3506, 3515], "q = (0, 1/2, 1/2)": [38, 44, 49, 50, 56, 62, 67, 74, 75, 81, 81, 83, 90, 91, 102, 103, 110, 120, 130, 130, 133, 138, 139, 144, 148, 154, 160, 164, 166, 172, 177, 185, 190, 200, 205, 210, 220, 227, 234, 246, 256, 271, 273, 289, 297, 299, 306, 312, 312, 320, 325, 326, 333, 340, 344, 346, 359, 364, 375, 384, 403, 482, 486, 575, 578, 762, 763, 846, 850, 984, 984, 1154, 1156, 1164, 1164, 1282, 1283, 1413, 1413, 1593, 1596, 1606, 1608, 3334, 3334, 3345, 3346, 3413, 3413, 3441, 3443, 3505, 3506], "q = (1/2, 1/2, 0)": [46, 48, 52, 57, 64, 66, 71, 73, 74, 77, 84, 87, 91, 93, 103, 114, 115, 117, 124, 131, 133, 136, 143, 150, 151, 152, 159, 163, 167, 167, 177, 180, 191, 204, 210, 210, 227, 230, 230, 248, 258, 273, 275, 281, 294, 298, 304, 308, 316, 323, 326, 329, 334, 343, 345, 352, 360, 364, 372, 383, 402, 483, 490, 572, 582, 765, 767, 848, 849, 984, 984, 1153, 1153, 1163, 1164, 1282, 1282, 1414, 1415, 1595, 1598, 1607, 1608, 3334, 3334, 3345, 3346, 3413, 3414, 3441, 3443, 3508, 3510], "q = (1/2, 1/2, 1/2)": [47, 50, 50, 53, 64, 69, 69, 72, 78, 81, 81, 90, 92, 94, 106, 108, 112, 116, 126, 129, 133, 138, 147, 149, 152, 153, 157, 159, 166, 170, 174, 182, 191, 200, 208, 214, 228, 230, 234, 249, 258, 272, 274, 282, 293, 299, 304, 312, 314, 323, 326, 329, 334, 345, 348, 349, 360, 364, 373, 383, 402, 483, 491, 572, 581, 765, 768, 849, 849, 984, 984, 1152, 1154, 1163, 1164, 1281, 1282, 1413, 1415, 1593, 1598, 1607, 1608, 3334, 3334, 3346, 3346, 3413, 3413, 3441, 3443, 3508, 3510]}, "dispersion_cm-1": {"(ζ, 0, 0)": {"ζ = 0": [0, 0, 0, 48, 54, 60, 62, 69, 73, 76, 77, 90, 93, 97, 98, 107, 113, 113, "…", 3413, 3442, 3443, 3506, 3515], "ζ = 1/4*": [18, 21, 41, 53, 59, 61, 62, 68, 75, 80, 82, 90, 94, 96, 101, "…", 3414, 3442, 3443, 3505, 3517], "ζ = 1/2": [26, 30, 50, 60, 62, 64, 66, 72, 75, 81, 86, 89, 94, 96, 103, "…", 3414, 3441, 3443, 3506, 3518]}, "(0, ζ, 0)": {"ζ = 0": [0, 0, 0, 48, 54, 60, 62, 69, 73, 77, 78, 91, 93, 97, 101, 108, 113, "…", 3413, 3442, 3443, 3505, 3506], "ζ = 1/4*": [21, 30, 47, 51, 56, 61, 64, 69, 72, 76, 81, 85, 88, 95, 100, "…", 3413, 3442, 3443, 3505, 3506], "ζ = 1/2": [31, 45, 48, 56, 58, 63, 65, 69, 73, 80, 81, 85, 89, 90, 99, "…", 3413, 3441, 3443, 3505, 3506]}, "(0, 0, ζ)": {"ζ = 0": [0, 0, 0, 50, 54, 60, 62, 69, 74, 77, 77, 90, 93, 97, 99, 109, 113, "…", 3413, 3443, 3443, 3506, 3510], "ζ = 1/4*": [12, 18, 25, 43, 49, 59, 66, 70, 76, 77, 78, 85, 89, 97, 101, "…", 3413, 3442, 3443, 3506, 3509], "ζ = 1/2": [23, 26, 33, 38, 50, 56, 61, 75, 77, 77, 80, 82, 84, 98, 101, "…", 3413, 3442, 3443, 3506, 3509]}}, "density_of_states": {"bin_width_cm-1": 200, "percent_of_modes": [36, 29, 5, 2, 4, 4, 2, 4, 2, 0, 0, 0, 0, 0, 0, 0, 4, 6]}, "mean_frequency_cm-1": 752, "mean_frequency_by_element_cm-1": {"Mn": 157, "Sb": 115, "O": 394, "N": 625, "H": 1737, "S": 216}, "debye_temperature_of_the_mean_frequency_K": 1443, "widest_gap_cm-1": 1723, "branch_groups": [{"branches": 41, "range_cm-1": [0, 261], "kinetic_energy_percent": {"S": 37, "Sb": 26, "Mn": 19, "N": 12}}, {"branches": 18, "range_cm-1": [268, 375], "kinetic_energy_percent": {"S": 48, "O": 19, "N": 13}}, {"branches": 1, "range_cm-1": [382, 390], "kinetic_energy_percent": {"O": 46, "N": 24, "H": 11}}, {"branches": 1, "range_cm-1": [402, 408], "kinetic_energy_percent": {"O": 78}}, {"branches": 2, "range_cm-1": [481, 515], "kinetic_energy_percent": {"H": 76, "N": 20}}, {"branches": 2, "range_cm-1": [569, 582], "kinetic_energy_percent": {"H": 77, "N": 22}}, {"branches": 2, "range_cm-1": [761, 773], "kinetic_energy_percent": {"H": 94}}, {"branches": 2, "range_cm-1": [843, 850], "kinetic_energy_percent": {"H": 95}}, {"branches": 2, "range_cm-1": [984, 985], "kinetic_energy_percent": {"N": 88, "H": 12}}, {"branches": 2, "range_cm-1": [1152, 1156], "kinetic_energy_percent": {"H": 94}}, {"branches": 2, "range_cm-1": [1163, 1166], "kinetic_energy_percent": {"H": 88, "N": 12}}, {"branches": 2, "range_cm-1": [1281, 1284], "kinetic_energy_percent": {"H": 78, "N": 22}}, {"branches": 2, "range_cm-1": [1412, 1415], "kinetic_energy_percent": {"H": 83, "N": 17}}, {"branches": 4, "range_cm-1": [1592, 1610], "kinetic_energy_percent": {"H": 94}}, {"branches": 2, "range_cm-1": [3333, 3335], "kinetic_energy_percent": {"H": 96}}, {"branches": 2, "range_cm-1": [3345, 3346], "kinetic_energy_percent": {"H": 95}}, {"branches": 2, "range_cm-1": [3412, 3414], "kinetic_energy_percent": {"H": 92}}, {"branches": 2, "range_cm-1": [3441, 3445], "kinetic_energy_percent": {"H": 92}}, {"branches": 2, "range_cm-1": [3504, 3519], "kinetic_energy_percent": {"H": 94}}], "zero_point_energy_meV_per_atom": 139.9, "vibrational_free_energy_meV_per_atom": {"50 K": 139, "100 K": 137, "200 K": 125, "298 K": 106, "600 K": 18, "1000 K": -145}, "vibrational_entropy_J_per_K_mol_atoms": {"50 K": 2.6, "100 K": 7.2, "200 K": 15.3, "298 K": 21.3, "600 K": 33.8, "1000 K": 44.3}, "isochoric_heat_capacity_J_per_K_mol_atoms": {"50 K": 4.4, "100 K": 9.1, "200 K": 14.0, "298 K": 16.2, "600 K": 19.5, "1000 K": 21.5}, "isochoric_specific_heat_at_298_K_J_per_g_K": 0.5, "mean_on_site_force_constant_N_per_m": {"Mn": 111, "Sb": 148, "O": 344, "N": 746, "H": 263, "S": 104}, "rms_displacement_along_one_axis_at_298_K_Å": {"Mn": 0.129, "Sb": 0.122, "O": 0.115, "N": 0.127, "H": 0.202, "S": 0.124}, "rms_displacement_along_one_axis_at_0_K_Å": {"Mn": 0.053, "Sb": 0.043, "O": 0.063, "N": 0.068, "H": 0.143, "S": 0.057}, "rms_displacement_by_axis_at_298_K_Å": {"Mn": {"a": 0.144, "b": 0.108, "c": 0.126}, "Sb": {"a": 0.123, "b": 0.12, "c": 0.123}, "O": {"a": 0.119, "b": 0.103, "c": 0.121}, "N": {"a": 0.131, "b": 0.114, "c": 0.136}, "H": {"a": 0.203, "b": 0.182, "c": 0.22}, "S": {"a": 0.127, "b": 0.123, "c": 0.124}}}, "structure": {"cell": {"a": 6.058, "b": 6.287, "c": 12.287, "alpha": 80.98, "beta": 90.21, "gamma": 82.8}, "sites": [["Mn", "1a", 0, 0, 0], ["Mn", "2i", 0.0584, 0.4711, 0.1297], ["Sb", "2i", 0.1604, 0.2267, 0.4603], ["Sb", "2i", 0.3616, 0.7349, 0.3012], ["O", "2i", 0.1343, 0.2992, 0.9957], ["N", "2i", 0.1995, 0.9309, 0.8525], ["N", "2i", 0.2423, 0.7044, 0.8408], ["H", "2i", 0.1139, 0.0085, 0.7827], ["H", "2i", 0.3142, 0.6947, 0.7661], ["H", "2i", 0.2916, 0.2787, 0.9777], ["H", "2i", 0.3476, 0.9939, 0.8523], ["H", "2i", 0.3606, 0.6325, 0.899], ["S", "2i", 0.0094, 0.3798, 0.6865], ["S", "2i", 0.2325, 0.8236, 0.5526], ["S", "2i", 0.2702, 0.1354, 0.2717], ["S", "2i", 0.3565, 0.7327, 0.1016]], "relaxed_in": "r²SCAN+rVV10", "starting_structure": "a calculated one from the Materials Cloud three-dimensional crystals database, as copied in the data set Massive Atomic Diversity"}, "ground_state": {"method": "r²SCAN+rVV10", "program": "dft", "energy_above_hull_meV_per_atom": 72, "magnetic_order": "antiferromagnetic"}, "notes_on_the_results": {"notes": ["The zone's boundary is listed only where a wave doubles the cell. The softest mode there has 31% of its kinetic energy on Sb, 30% on Mn and 25% on S, and moves the atoms mostly along a. Mn moves furthest.", "The displacements are rough, since they rest on long waves that slide layers, chains or molecules past one another.", "The forces are those of its calculated antiferromagnetic order at 0 K."]}, "run_times": {"this_property": ["r²SCAN+rVV10 single point, 433 runs (spin-polarised): from 34 s (62 atoms, 32 k-points) to 9.0 min (124 atoms, 16 k-points) on 16 vCPUs, summing to 23 h.", "PBEsol+U single point (62 atoms, 12 k-points, spin-polarised): 22 s on 16 vCPUs (Intel Xeon).", "PBEsol+U relaxation, 2 runs (62 atoms, spin-polarised): 39 s (12 k-points, 15 steps) and 92 s (54 k-points, 2 steps) on 16 vCPUs.", "PBEsol+U single point with band energies, 3 runs (62 atoms, 54 k-points, spin-polarised): from 79 s (bands at 46 k-points) to 4.5 min (bands at 87 k-points) on 16 vCPUs (Intel Xeon), summing to 7.1 min.", "PBEsol+U DFPT permittivity and Born charges with their ground state (62 atoms, 36 k-points, further k-points of its own for the field's response, spin-polarised): 6.5 min on 16 vCPUs (AMD EPYC).", "phonopy, phonon spectrum and thermal properties from given force constants (31 atoms): 41 s on 4 vCPUs (Intel Xeon).", "phonopy, phonon density of states from given force constants (31 atoms): 13 s on 4 vCPUs (Intel Xeon).", "phonopy, phonon dispersion from given force constants (31 atoms): 2 s on 4 vCPUs (Intel Xeon).", "Together these used 378 vCPU-hours."]}}